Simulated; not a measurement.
{"formula": "BaH2TeO2F4", "space_group": "Pmn2_1", "property": "spin–orbit splittings at the band edges", "method": {"name": "r²SCAN with spin–orbit coupling", "program": "dft", "known_error": "In our tests on 11 semiconductors with no atom heavier than tellurium, r²SCAN's split-off energies were typically 5% under the measured ones (in Carrier and Wei, arXiv:cond-mat/0403409), while its gaps are usually too narrow, and its spin splittings have had only one test against measurement (Sakano et al., arXiv:1205.3005)."}, "notes": ["The bands, and so the gap, were made self-consistent with spin–orbit coupling, with no atom moved.", "Coordinates of k are in the reciprocal axes of the conventional cell.", "The remaining notes are on the crystal's structure and ground state.", "The gap in r²SCAN is typically 20 to 30% too narrow, by our tests.", "With spin–orbit coupling a gap in r²SCAN is usually too narrow, so it needn't be nearer the real one than the gap without."], "caution": "The crystal's structure or ground state is in some doubt; see the notes after the results.", "values": {"r²SCAN_gap_without_the_coupling_eV": 5.45, "r²SCAN_gap_with_the_coupling_eV": 5.26, "valence_top_at": "near k = (0.25, 0.08, 0)", "conduction_bottom_at": "near k = (0, 0.33, 0)", "valence_spin_splitting_meV": 10, "conduction_spin_splitting_meV": 83, "conduction_spin_splitting_coefficient_α_eV_Å": 0.36}, "measured": ["Measured: optical gap 5.9 eV."], "structure": {"cell": {"a": 8.236, "b": 7.057, "c": 4.697}, "sites": [["Ba", "2a", 0, -0.1439, 0], ["H", "4b", 0.2075, 0.4564, -0.0607], ["Te", "2a", 0, 0.3604, 0.3103], ["O", "4b", 0.1695, 0.5139, 0.1167], ["F", "2a", 0, 0.2376, -0.0657], ["F", "2a", 0, 0.6922, 0.5092], ["F", "4b", 0.1699, 0.1314, 0.3455]], "relaxed_in": "r²SCAN", "starting_structure": "a calculated one from the Open Quantum Materials Database"}, "ground_state": {"method": "r²SCAN", "program": "dft", "energy_above_hull_meV_per_atom": 38, "magnetic_order": "none"}, "notes_on_the_results": {"notes": ["Without the coupling, neither edge is a threefold level that lies clear of the other bands, so no split-off energy is given.", "Spins at the valence edge: the band's two branches lie 9.8 meV apart. The edge is a valley away from the k-points at which time reversal makes them meet, so it has no linear coefficient.", "Spins at the conduction edge: the band's two branches lie 83 meV apart. The edge lies 0.148 Å⁻¹ from the zone-boundary point k = (0, 0.5, 0), where time reversal makes them meet, and 24 meV lower than the band there. Near that point they part by 2αk, with a linear coefficient α of 0.36 eV Å along [0 1 0] and next to nothing across it. The spins keep mostly to one axis, along [1 0 0]. Their component along it makes up 98% of their squared length, with each direction of k weighted by its splitting squared. Rashba's pattern makes up 63% of the spins' squared length, with the same weights.", "The remaining notes are on the crystal's structure and ground state.", "The crystal's relaxation moved far from the starting structure."]}, "run_times": {"this_property": ["r²SCAN+SOC single point with band energies (20 atoms, 54 k-points, with a search for the band edges over many further k-points): 76 s on 16 vCPUs (AMD EPYC)."]}}